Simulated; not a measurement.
{"formula": "V4IrGaC2", "space_group": "P-6m2", "property": "relaxed structure and formation energy", "method": {"name": "r²SCAN", "program": "dft", "known_error": "On alloys and other crystals with few anions or none in our tests, it missed measured formation enthalpies by 0.05 eV per atom and volumes by 1.5% on average. Its competing phases and elements may have used any of our builds. Put on one zero, their energies agreed within 0.13 meV per atom in nine of ten, but about one magnetic run in fifty ended in another state."}, "notes": ["A learned potential took the relaxation's first steps, and DFT finished it. No distortion of lower symmetry was looked for, except any that an order of spins or orbitals brings, so the crystal may be unstable against one.", "The values with spin–orbit coupling rest on a further run, with no atom moved. All the others leave it out.", "The hull is built from a list of measured and predicted phases of these elements, in the same method. Most of those were relaxed by a learned potential and then loosely by DFT, which in a few left the potential's cell as it was.", "In our tests the cohesive energies of 22 transition metals missed by 0.4 eV per atom on average, and a compound carries its elements' errors in proportion.", "The states at the Fermi level are averaged over about 0.1 eV.", "A label such as V1 counts that element's sites, in the structure's order.", "Our list of phases has no other structure of this formula, so none was compared."], "structure": {"cell": {"a": 2.871, "c": 12.934}, "sites": [["V", "2g", 0, 0, 0.3361], ["V", "2h", "1/3", "2/3", 0.1628], ["Ir", "1a", 0, 0, 0], ["Ga", "1d", "1/3", "2/3", 0.5], ["C", "2i", "2/3", "1/3", 0.2499]], "relaxed_in": "r²SCAN", "before_relaxation": {"source": "a calculated one, made by putting other elements into a structure from the Materials Project or the Crystallography Open Database and relaxing it with the learned potential PET-OMat", "space_group": "P-6m2", "cell": {"a": 2.906, "c": 12.914}, "sites": [["V", "2g", 0, 0, 0.3361], ["V", "2h", "1/3", "2/3", 0.1631], ["Ir", "1a", 0, 0, 0], ["Ga", "1d", "1/3", "2/3", 0.5], ["C", "2i", "2/3", "1/3", 0.2504]]}}, "values": {"formation_energy_eV_per_atom": -0.612, "energy_above_hull_meV_per_atom": 1, "cohesive_energy_eV_per_atom": 6.1, "band_gap_eV": 0.0, "states_at_fermi_level_per_eV_per_atom": 0.51, "unenhanced_sommerfeld_coefficient_mJ_per_K2_per_mol_of_atoms": 1.2, "density_g_per_cm3": 8.81, "volume_Å3_per_atom": 11.54, "magnetic_order": "none", "formation_energy_with_spin_orbit_eV_per_atom": -0.612, "band_gap_with_spin_orbit_eV": 0.0, "states_at_fermi_level_with_spin_orbit_per_eV_per_atom": 0.5, "dimensions_of_bonding": 3, "is_polar": false, "nearest_neighbours_Å": {"V–C": 2.0, "V–Ir": 2.68, "V–Ga": 2.69}, "neighbours": {"V1": "3 C at 2.00 Å, 3 Ga at 2.69 Å and 9 V (3 at 2.79 and 6 at 2.87 Å)", "V2": "3 C at 2.00 Å, 3 Ir at 2.68 Å and 9 V (3 at 2.79 and 6 at 2.87 Å)", "Ir": "6 V at 2.68 Å and 6 Ir at 2.87 Å [anticuboctahedron]", "Ga": "6 V at 2.69 Å and 6 Ga at 2.87 Å [anticuboctahedron]", "C": "6 V at 2.00 Å [CV₆ octahedron]"}, "lowest_mixture_of_other_formulas": [{"formula": "V2GaC", "space_group": "P6_3/mmc", "share_of_atoms": 0.429, "formation_energy_eV_per_atom": -0.586, "structure_is_from": "the Materials Project"}, {"formula": "V6C5", "space_group": "P3_112", "share_of_atoms": 0.314, "formation_energy_eV_per_atom": -0.662, "structure_is_from": "the Materials Project"}, {"formula": "VIr", "space_group": "Cmmm", "share_of_atoms": 0.229, "formation_energy_eV_per_atom": -0.605, "structure_is_from": "the Materials Project"}, {"formula": "Ir3Ga5", "space_group": "P-4n2", "share_of_atoms": 0.029, "formation_energy_eV_per_atom": -0.517, "structure_is_from": "the Materials Project"}], "energy_above_that_mixture_meV_per_atom": 1}, "notes_on_the_results": {"notes": ["Through its 3 C, each V shares edges with 3 V, and corners with 9 V (V–C–V 91 to 180°). That count leaves out Ir and Ga.", "The formation energy is relative to bcc V, fcc Ir, α-Ga and graphite.", "No lower state came from starting with parallel or opposed spins."]}, "run_times": {"relaxation_and_ground_state": ["r²SCAN single point, 10 runs (8 atoms): from 9 s (432 k-points, light settings) to 19 s (432 k-points, spin-polarised, light settings) on 4 vCPUs (AMD EPYC), summing to 2.4 min.", "r²SCAN single point, 2 runs (16 atoms, 288 k-points, spin-polarised, light settings): 23 s each on 16 vCPUs (AMD EPYC).", "r²SCAN relaxation (8 atoms, 507 k-points, 6 steps): 17 s on 4 vCPUs (AMD EPYC).", "r²SCAN relaxation (8 atoms, 1,156 k-points, 5 steps): 12 s on 16 vCPUs (AMD EPYC).", "r²SCAN single point with band energies (8 atoms, 588 k-points, bands at 192 k-points): 15 s on 4 vCPUs (AMD EPYC).", "r²SCAN single point with density of states (8 atoms, 300 k-points, 2,400-point k-mesh for the density of states): 17 s on 4 vCPUs (AMD EPYC).", "r²SCAN+SOC single point with density of states (8 atoms, 300 k-points, 2,400-point k-mesh for the density of states): 22 s on 16 vCPUs (AMD EPYC).", "Together these used 34 vCPU-minutes."]}}